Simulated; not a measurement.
{"formula": "Sc3ZrRu", "space_group": "C2/m", "property": "plasma frequency and Fermi velocity", "method": {"name": "r²SCAN", "program": "The DFT code and BoltzTraP2 26.3.1", "known_error": "In our tests on 28 metals, its plasma frequencies missed the measured ones by 13% in the median and were mostly too high, most of all in the magnets Fe and FeSn, at 1.7 and 2.6 times the measured."}, "notes": ["BoltzTraP2 interpolated the bands from 1990 irreducible k-points. The sums over the Fermi surface are at 300 K, without spin–orbit coupling. The plasma frequency is Drude's, unscreened. All electrons are taken to have one mean free path λ, which isn't calculated. Correlations that make electrons heavier are left out."], "structure": {"cell": {"a": 11.68, "b": 3.298, "c": 11.199, "beta": 93.63}, "sites": [["Sc", "4i", 0.1235, 0, 0.464], ["Sc", "4i", 0.2263, 0, 0.7456], ["Sc", "4i", 0.3684, 0, 0.0244], ["Zr", "4i", 0.0301, 0, 0.1954], ["Ru", "4i", 0.4483, 0, 0.3601]], "relaxed_in": "r²SCAN", "starting_structure": "a calculated one from the Alexandria database"}, "values": {"plasma_frequency_eV": 2.14, "rms_fermi_velocity_1e5_m_per_s": 2.32, "resistivity_times_mean_free_path_1e-16_ohm_m2": 26.9, "lowest_plasma_frequency_eV": 1.62, "highest_plasma_frequency_eV": 2.54, "resistivity_times_mean_free_path_along_best_axis_1e-16_ohm_m2": 18.8, "resistivity_times_mean_free_path_along_worst_axis_1e-16_ohm_m2": 46.3}, "ground_state": {"method": "r²SCAN", "program": "dft", "energy_above_hull_meV_per_atom": 35, "magnetic_order": "none"}, "notes_on_the_results": {"notes": ["The plasma frequency is 2.54 eV along b, 2.16 at 18° from [10−1] and 1.62 at 20° from [101], with a root mean square of 2.14. On their own k-mesh, these sums have 0.70 states per eV and atom at the Fermi level.", "The resistivity times λ is 18.8 × 10⁻¹⁶ Ω m² along b, 27.2 at 15° from a and 46.3 at 15° from the normal to the ab plane, with a harmonic mean of 26.9."]}, "run_times": {"this_property": ["r²SCAN single point with band energies, 8 runs (10 atoms, 225 k-points): from 11 s (bands at 263 k-points) to 30 s (bands at 995 k-points) on 16 vCPUs (AMD EPYC), summing to 2.8 min.", "BoltzTraP2, band interpolation and Boltzmann transport, 4 runs (10 atoms, 9 bands): from 3 s (112 irreducible k-points) to 20 s (1,990 irreducible k-points) on 4 vCPUs (AMD EPYC), summing to 33 s.", "Together these used 47 vCPU-minutes."]}}